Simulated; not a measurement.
{"formula": "Na2LiY3Se6", "space_group": "C2/m", "property": "phonon spectrum", "method": {"name": "harmonic phonons by finite displacements in r²SCAN+rVV10", "program": "The DFT code for the forces and phonopy 4.13 for the interpolation, with our own scripts for the force constants and sums", "known_error": "In our tests of r²SCAN on insulators without moments, the highest optical frequency at Γ, without any longitudinal shift, was typically 1.3% from the measured one (91 crystals) and the entropy at 298 K 1.2% (62), with nine in ten within about 6 and 4%, but one soft polar mode was 30% too low."}, "notes": ["The force constants are from frozen waves at 6 distinct wavevectors, on a superlattice that is at least 14 Å across.", "The LO–TO splitting is from Born charges and ε∞ found by perturbation theory with r²SCAN.", "The optical frequencies at Γ are without the shift of the longitudinal modes.", "The sums over the modes are given whether or not the crystal survives to each temperature, and leave out anharmonicity and thermal expansion.", "An instability between the calculated wavevectors could be missed, as could a weak one to a uniform strain.", "The Debye temperature is that of a Debye spectrum with the same mean frequency, and can lie far from the usual one, which rests on the sound waves.", "The dispersion's lines are in the reciprocal axes of the conventional cell, and run from Γ up to the wave that doubles the primitive cell. A point with * is interpolated, which is least sure for the lowest branches, and can make a real mode imaginary. At ζ = 0 the longitudinal modes have their shift for that direction.", "Wavevectors q are in the reciprocal axes of the conventional cell. After ≡ comes the shortest equivalent one.", "The remaining notes are on the crystal's structure and ground state.", "The gap in r²SCAN+rVV10 is typically 20 to 30% too narrow, by our tests."], "structure": {"cell": {"a": 7.092, "b": 12.287, "c": 7.132, "beta": 109.36}, "sites": [["Na", "4g", 0, 0.3337, 0], ["Li", "2a", 0, 0, 0], ["Y", "2d", 0, 0.5, 0.5], ["Y", "4h", 0, 0.1672, 0.5], ["Se", "4i", 0.2419, 0, 0.7395], ["Se", "8j", 0.2487, 0.3355, 0.7394]], "relaxed_in": "r²SCAN+rVV10", "starting_structure": "a calculated one from the Alexandria database"}, "values": {"has_imaginary_modes": false, "highest_frequency_cm-1": 255, "optical_frequencies_at_gamma_cm-1": [80, 82, 109, 110, 112, 115, 118, 122, 127, 128, 128, 133, 137, 138, 140, 143, 149, 150, 153, 155, 157, 169, 172, 174, 174, 177, 179, 181, 188, 196, 197, 200, 235], "highest_longitudinal_frequency_at_gamma_cm-1": 255, "frequencies_at_zone_boundary_cm-1": {"q = (0, 0, 1/2)": [40, 41, 67, 80, 82, 105, 106, 110, 110, 114, 116, 124, 128, 130, 136, 141, 143, 144, 144, 152, 155, 156, 157, 158, 160, 172, 172, 174, 179, 182, 187, 196, 196, 200, 243, 247], "q = (1, 0, 1/2) ≡ (0, 1, 1/2)": [55, 61, 77, 80, 85, 86, 93, 94, 110, 116, 118, 122, 124, 125, 133, 138, 142, 150, 151, 152, 156, 157, 161, 161, 167, 168, 169, 174, 175, 181, 192, 195, 210, 213, 214, 217], "q = (1/2, 1/2, 1/2)": [56, 61, 72, 76, 78, 82, 94, 97, 112, 118, 119, 124, 127, 129, 131, 135, 139, 140, 144, 147, 150, 151, 154, 164, 167, 173, 174, 175, 178, 182, 186, 191, 203, 219, 226, 241], "q = (1/2, 1/2, 0)": [57, 61, 73, 75, 85, 88, 99, 102, 112, 116, 121, 125, 126, 130, 131, 134, 139, 139, 144, 148, 151, 160, 161, 163, 164, 169, 172, 176, 179, 182, 190, 191, 196, 211, 226, 240], "q = (1, 0, 0) ≡ (0, 1, 0)": [58, 60, 71, 73, 75, 82, 100, 106, 112, 123, 123, 125, 128, 129, 130, 130, 130, 134, 143, 145, 150, 151, 155, 159, 161, 171, 175, 177, 181, 182, 187, 192, 194, 227, 240, 245]}, "dispersion_cm-1": {"(ζ, 0, 0)": {"ζ = 0": [0, 0, 0, 80, 82, 109, 109, 113, 115, 121, 122, 127, 128, 128, 133, 138, 138, 140, 149, 150, 153, 154, 157, 160, 169, 172, 174, 177, 179, 181, 188, 196, 196, 200, 235, 254], "ζ = 1/2*": [58, 67, 72, 73, 81, 85, 97, 109, 113, 114, 120, 123, 126, 128, 129, 137, 139, 144, 146, 153, 154, 159, 160, 162, 165, 170, 172, 177, 177, 179, 184, 189, 196, 214, 219, 248], "ζ = 1": [58, 60, 71, 73, 75, 82, 100, 106, 112, 123, 123, 125, 128, 129, 130, 130, 130, 134, 143, 145, 150, 151, 155, 159, 161, 171, 175, 177, 181, 182, 187, 192, 194, 227, 240, 245]}, "(0, ζ, 0)": {"ζ = 0": [0, 0, 0, 80, 82, 109, 109, 112, 115, 118, 124, 127, 128, 128, 133, 137, 138, 143, 146, 149, 150, 155, 156, 167, 169, 172, 173, 177, 179, 181, 188, 196, 197, 198, 235, 255], "ζ = 1/2*": [30, 39, 60, 74, 78, 99, 102, 109, 111, 117, 119, 126, 129, 129, 133, 134, 137, 138, 145, 145, 149, 154, 161, 161, 165, 173, 174, 177, 180, 181, 183, 187, 213, 218, 226, 251], "ζ = 1": [58, 60, 71, 73, 75, 82, 100, 106, 112, 123, 123, 125, 128, 129, 130, 130, 130, 134, 143, 145, 150, 151, 155, 159, 161, 171, 175, 177, 181, 182, 187, 192, 194, 227, 240, 245]}, "(0, 0, ζ)": {"ζ = 0": [0, 0, 0, 80, 82, 109, 109, 114, 115, 119, 122, 127, 128, 133, 137, 138, 140, 143, 149, 150, 153, 154, 156, 157, 169, 172, 174, 174, 179, 181, 188, 196, 196, 200, 235, 252], "ζ = 1/4*": [27, 28, 45, 81, 81, 108, 109, 113, 113, 114, 117, 125, 126, 132, 138, 141, 142, 145, 147, 151, 153, 154, 156, 157, 163, 173, 173, 177, 180, 180, 188, 192, 195, 202, 239, 250], "ζ = 1/2": [40, 41, 67, 80, 82, 105, 106, 110, 110, 114, 116, 124, 128, 130, 136, 141, 143, 144, 144, 152, 155, 156, 157, 158, 160, 172, 172, 174, 179, 182, 187, 196, 196, 200, 243, 247]}}, "density_of_states": {"bin_width_cm-1": 20, "percent_of_modes": [0, 1, 4, 8, 6, 12, 17, 17, 17, 9, 4, 4, 2]}, "mean_frequency_cm-1": 142, "mean_frequency_by_element_cm-1": {"Na": 159, "Li": 148, "Y": 144, "Se": 135}, "debye_temperature_of_the_mean_frequency_K": 273, "widest_gap_cm-1": 0, "zero_point_energy_meV_per_atom": 26.5, "vibrational_free_energy_meV_per_atom": {"50 K": 26, "100 K": 22, "200 K": 0, "298 K": -32, "600 K": -176, "1000 K": -426}, "vibrational_entropy_J_per_K_mol_atoms": {"50 K": 3.8, "100 K": 12.9, "200 K": 27.2, "298 K": 36.5, "600 K": 53.5, "1000 K": 66.2}, "isochoric_heat_capacity_J_per_K_mol_atoms": {"50 K": 8.3, "100 K": 17.6, "200 K": 22.7, "298 K": 23.9, "600 K": 24.7, "1000 K": 24.8}, "isochoric_specific_heat_at_298_K_J_per_g_K": 0.361, "mean_on_site_force_constant_N_per_m": {"Na": 36, "Li": 10, "Y": 126, "Se": 93}, "rms_displacement_along_one_axis_at_298_K_Å": {"Na": 0.129, "Li": 0.242, "Y": 0.093, "Se": 0.094}, "rms_displacement_along_one_axis_at_0_K_Å": {"Na": 0.07, "Li": 0.132, "Y": 0.041, "Se": 0.043}, "rms_displacement_by_axis_at_298_K_Å": {"Na": {"a": 0.133, "b": 0.133, "c": 0.121}, "Li": {"a": 0.246, "b": 0.244, "c": 0.236}, "Y": {"a": 0.086, "b": 0.086, "c": 0.103}, "Se": {"a": 0.093, "b": 0.093, "c": 0.096}}}, "ground_state": {"method": "r²SCAN+rVV10", "program": "dft", "energy_above_hull_meV_per_atom": 7, "magnetic_order": "none"}, "notes_on_the_results": {"notes": ["The zone's boundary is listed only where a wave doubles the cell. The softest mode there has 59% of its kinetic energy on Se and 41% on Y, and moves the atoms mostly along a.", "The spectrum has no gap wider than 6 cm⁻¹."]}, "run_times": {"this_property": ["r²SCAN+rVV10 single point, 100 runs: from 15 s (12 atoms, 128 k-points) to 97 s (24 atoms, 64 k-points) on 16 vCPUs, summing to 72 min.", "r²SCAN DFPT permittivity and Born charges with their ground state (12 atoms, 60 k-points, further k-points of its own for the field's response): 49 s on 16 vCPUs (Intel Xeon).", "phonopy, phonon spectrum and thermal properties from given force constants (12 atoms): 3 s on 4 vCPUs (AMD EPYC).", "phonopy, phonon density of states from given force constants (12 atoms): 2 s on 4 vCPUs (AMD EPYC).", "phonopy, phonon dispersion from given force constants (12 atoms): 1 s on 4 vCPUs (AMD EPYC).", "Together these used 19 vCPU-hours."]}}